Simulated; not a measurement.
{"formula": "Cr4O7", "space_group": "P-1", "property": "magnetic ground state among collinear orders", "method": {"name": "r²SCAN+U (U = 1 eV on Cr)", "program": "dft", "known_error": "On oxides and halides with a U in our tests, it told rightly whether a magnet has a net moment or is an antiferromagnet in 158 of 184, missed measured ordered moments by 0.3 μB on average, and gave an order to 10 of 11 that really have none. Its competing phases and elements may have used any of our builds. Put on one zero, their energies agreed within 0.13 meV per atom in nine of ten, but about one magnetic run in fifty ended in another state."}, "notes": ["The moments are spins alone, and a site's is that within a sphere whose radius is about 0.4 of its atom's shortest bond.", "A label such as Cr1 counts that element's sites, in the structure's order.", "The polarisation is averaged over about 0.1 eV."], "caution": "Some of these results are doubtful; see the notes after them.", "structure": {"cell": {"a": 5.395, "b": 6.699, "c": 6.977, "alpha": 63.97, "beta": 71.7, "gamma": 77.18}, "sites": [["Cr", "2i", 0.179, 0.096, 0.2671], ["Cr", "2i", 0.1853, 0.0907, 0.7677], ["Cr", "2i", 0.2809, 0.6278, 0.5934], ["Cr", "2i", 0.286, 0.635, 0.0844], ["O", "2i", 0.0267, 0.1743, 0.016], ["O", "2i", 0.0818, 0.389, 0.2625], ["O", "2i", 0.1658, 0.7764, 0.3045], ["O", "2i", 0.2085, 0.944, 0.5694], ["O", "2i", 0.3662, 0.3399, 0.5841], ["O", "2i", 0.3969, 0.5279, 0.8508], ["O", "2i", 0.464, 0.8955, 0.8768]], "relaxed_in": "r²SCAN+U (U = 1 eV on Cr)", "starting_structure": "a calculated one from the Open Quantum Materials Database"}, "values": {"magnetic_order": "ferromagnetic", "kind_of_order_is_decided_in_this_method": true, "net_moment_μB_per_formula_unit": 10.0, "magnetisation_T": 1.09, "site_moments_μB": {"Cr1": 2.22, "Cr2": 2.14, "Cr3": 2.1, "Cr4": 2.13, "O2": -0.15, "O3": -0.03, "O5": -0.13, "O6": -0.11, "O7": -0.16}, "spin_polarisation_at_fermi_level_percent": 100, "whole_band_gap_of_the_insulating_spin_eV": 3.98, "list_of_orders": [{"order": "parallel spins", "energy_meV_per_magnetic_atom": 0}, {"order": "spins opposed in all of the Cr1–Cr2 pairs at 2.67 Å, none of the Cr4–Cr4 pairs at 2.88 Å, none of the Cr3–Cr3 pairs at 2.91 Å, all of the Cr1–Cr3 pairs at 2.92 Å, none of the Cr2–Cr3 pairs at 3.45 Å, all of the Cr3–Cr4 pairs at 3.48 Å and all of the Cr1–Cr4 pairs at 3.68 Å", "energy_meV_per_magnetic_atom": 28}, {"order": "spins opposed in none of the Cr1–Cr2 pairs at 2.67 Å, none of the Cr4–Cr4 pairs at 2.88 Å, all of the Cr3–Cr3 pairs at 2.91 Å, none of the Cr1–Cr3 pairs at 2.92 Å, none of the Cr2–Cr3 pairs at 3.45 Å, none of the Cr3–Cr4 pairs at 3.48 Å and none of the Cr1–Cr4 pairs at 3.68 Å", "energy_meV_per_magnetic_atom": 35}]}, "ground_state": {"method": "r²SCAN+U", "program": "dft", "energy_above_hull_meV_per_atom": 15}, "notes_on_the_results": {"notes": ["By their coarse meshes of k-points, the list's energies can be several meV off.", "This is the lowest state found from 52 collinear starts. The list's distances and energies, per Cr, are from rougher runs with fewer k-points, on the structure relaxed from parallel spins. The list leaves out further states, from +35 up.", "The electrons with a U may settle in several states, and this is the lowest that a search found in this cell.", "It is a half-metal, with its gap in the minority spin.", "The crystal comes out as a metal with its U, which suits insulators: a U favours moments, and an order of charges or orbitals that would open a gap can be missed."]}}